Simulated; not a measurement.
{"formula": "CrNiRu", "space_group": "P2_1/m", "property": "Bader charges", "method": {"name": "r²SCAN, with Bader's analysis of the density", "program": "our DFT code", "known_error": "In our tests on over 100 crystals, our DFT code's and VASP's mean charges of an element differed by 0.01 e in the median, and by about 0.3 e at most, in perchlorates, where our DFT code's match a calculation with all the electrons."}, "notes": ["A Bader charge is not an oxidation state: in a salt it's usually smaller, and in an alloy it also counts how the atoms share the space.", "Our own script averages the atoms' charges, and gives any maximum of the density on a bond between two like atoms of a non-metal or metalloid to those atoms.", "Electrons between the atoms, as in an electride, count as an atom's unless the density has a maximum there.", "The remaining notes are on the crystal's structure and ground state.", "r²SCAN puts the magnetic metals Cr, Fe and Co too low in energy beside many of their compounds, so one that has been made can seem unstable, most of all where that element is among its competing phases.", "r²SCAN can give a metal moments that are too large, or that the real one lacks, and can choose the wrong order."], "structure": {"cell": {"a": 4.477, "b": 4.138, "c": 4.56, "beta": 119.79}, "sites": [["Cr", "2e", 0.003, 0.25, 0.1768], ["Ni", "2e", 0.3505, 0.25, 0.847], ["Ru", "2e", 0.6743, 0.25, 0.489]], "relaxed_in": "r²SCAN", "starting_structure": "a calculated one from the Alexandria database"}, "values": {"mean_charges_e": {"Cr": 0.74, "Ni": -0.27, "Ru": -0.48}, "mean_basin_volumes_Å3": {"Cr": 10.0, "Ni": 11.3, "Ru": 15.3}}, "ground_state": {"method": "r²SCAN", "program": "our DFT code", "energy_above_hull_meV_per_atom": 88, "magnetic_order": "antiferromagnetic"}, "run_times": {"this_property": ["Our DFT code, r²SCAN single point with Bader charges (12 atoms, 576 k-points, spin-polarised): 1.7 min on 16 vCPUs (AMD EPYC)."]}}